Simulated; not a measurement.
{"formula": "Na2Li2PaS4", "space_group": "C2/m", "property": "band gap", "method": {"name": "HSE06, without phonons or spin–orbit coupling", "program": "dft", "known_error": "We have no test on such magnets, and in our tests on four magnetic dioxides of actinides HSE06 missed the measured gap by 0.3 eV on average."}, "notes": ["Whether the gap is direct is judged in the zone of the magnetic cell, which is twice as large as the crystal's primitive cell and folds its bands.", "Spin–orbit coupling, which is left out, splits a partly filled f shell, and may change this gap markedly.", "The remaining notes are on the crystal's structure and ground state.", "Few compounds of Pa have been made, so a missing competing phase is likelier than usual.", "A partly filled 5f shell has several states in r²SCAN, and a calculation can end in one that is up to 0.1 eV per atom above the lowest, with another gap and another ranking of the magnetic orders.", "r²SCAN puts the filled 5f levels of protactinium too high and the empty ones too low, so the real gap may be much wider than r²SCAN's.", "r²SCAN can choose the wrong magnetic order, or give one to a crystal that really has none."], "caution": "The crystal's structure or ground state is in some doubt; see the notes after the results.", "structure": {"cell": {"a": 14.856, "b": 4.023, "c": 7.522, "beta": 119.14}, "sites": [["Na", "4i", 0.154, 0, 0.5469], ["Li", "4i", 0.3212, 0, 0.027], ["Pa", "2a", 0, 0, 0], ["S", "4i", 0.2113, 0, 0.1842], ["S", "4i", 0.4942, 0, 0.7461]], "relaxed_in": "r²SCAN", "starting_structure": "a calculated one from the Alexandria database"}, "values": {"band_gap_eV": 2.23, "gap_type": "indirect, but nearly direct", "least_direct_gap_eV": 2.24, "band_gap_with_spin_orbit_eV": null}, "ground_state": {"method": "r²SCAN", "program": "dft", "energy_above_hull_meV_per_atom": 69, "band_gap_eV": 0.81, "band_gap_with_spin_orbit_eV": 0.69, "magnetic_order": "antiferromagnetic"}, "notes_on_the_results": {"notes": ["HSE06 with spin–orbit coupling isn't set up here for magnets. The change that the coupling makes in r²SCAN would leave a gap of 2.11 eV, but what it does to this partly filled shell there needn't hold in HSE06.", "The remaining notes are on the crystal's structure and ground state.", "The ground state's moments on protactinium are the spins alone, without the orbital moments that spin–orbit coupling brings. The real moments on protactinium, and their order, may be quite different, or they may vanish."]}, "run_times": {"this_property": ["HSE06 single point with band energies, 2 runs (18 atoms, 3×3×3 k-mesh, bands at 9 k-points, spin-polarised): 8.8 to 11 min each on 16 vCPUs (Intel Xeon).", "PBEsol+U single point, 2 runs (18 atoms, 8 k-points, spin-polarised): 19 s to 2.4 min each on 4 vCPUs (Intel Xeon).", "PBEsol+U search for the lowest filling of the orbitals (18 atoms, 8 k-points, spin-polarised, light settings): 2.3 min on 4 vCPUs (Intel Xeon).", "Together these used 5.5 vCPU-hours."]}}